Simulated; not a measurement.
{"formula": "RaFe2I8", "space_group": "P-1", "property": "relaxed structure and formation energy", "method": {"name": "r²SCAN+U+rVV10 (U = 2.5 eV on Fe)", "program": "our DFT code", "known_error": "On oxides and halides with a U in our tests, it missed measured formation enthalpies by 0.03 eV per atom and volumes by 2% on average."}, "notes": ["DFT took every step of the relaxation. No distortion of lower symmetry was looked for, except any that an order of spins or orbitals brings, so the crystal may be unstable against one.", "The values with spin–orbit coupling rest on a further run, with no atom moved and the spins started along c. All the others leave it out. In our tests on six compounds, our DFT code and VASP differed by 0.01 eV per atom on average in the coupling's effect on the formation energy.", "The hull is built from a list of measured and predicted phases of these elements, in the same method. Most of those were relaxed by a learned potential and then loosely by DFT, which in a few left the potential's cell as it was.", "The energies of the metals with a U, and of O₂, F₂ and Cl₂, each have a shift that is fitted to measured formation enthalpies.", "A label such as I1 counts that element's sites, in the structure's order.", "The formation energy is relative to bcc Ra, Fe's fitted energy and solid I₂.", "Nearly all the compounds of Ra from which the hull is built are copies of like elements' compounds, so a missing competing phase is likelier than usual.", "Radium has no stable isotope, so this crystal is radioactive.", "Its gap is called direct or indirect in the zone of the magnetic cell, which is twice as large as the crystal's primitive cell and folds its bands.", "In our tests on five chlorides and bromides, the gap in r²SCAN with a U was up to 1.5 eV too narrow.", "With spin–orbit coupling a gap in r²SCAN+U+rVV10 is usually too narrow, so it needn't be nearer the real one than the gap without.", "r²SCAN+U+rVV10 can choose the wrong magnetic order, or give one to a crystal that really has none."], "caution": "Some of these results are doubtful; see the notes after them.", "structure": {"cell": {"a": 7.795, "b": 8.05, "c": 8.479, "alpha": 73.34, "beta": 88.63, "gamma": 74.3}, "sites": [["Ra", "1a", 0, 0, 0], ["Fe", "2i", 0.3421, 0.3738, 0.8065], ["I", "2i", 0.184, 0.7121, 0.7377], ["I", "2i", 0.1922, 0.2343, 0.6313], ["I", "2i", 0.3335, 0.2041, 0.1099], ["I", "2i", 0.3356, 0.6486, 0.2768]], "relaxed_in": "r²SCAN+U+rVV10 (U = 2.5 eV on Fe)", "before_relaxation": {"source": "a guess, made by putting other elements into another crystal's structure, with its cell estimated from like compounds, by learned potentials and a fit to DFT's volumes", "space_group": "C2/m", "cell": {"a": 14.077, "b": 11.117, "c": 7.254, "beta": 102.09}, "sites": [["Ra", "2a", 0, 0, 0], ["Fe", "4i", 0.2043, 0, 0.6617], ["I", "4i", 0.2091, 0, 0.3164], ["I", "4i", 0.3676, 0, 0.8274], ["I", "8j", 0.1176, 0.1821, 0.7455]]}}, "values": {"formation_energy_eV_per_atom": -0.709, "energy_above_hull_meV_per_atom": 89, "band_gap_eV": 1.46, "gap_is_direct": false, "least_direct_gap_eV": 1.52, "density_g_per_cm3": 4.59, "volume_Å3_per_atom": 44.53, "magnetic_order": "antiferromagnetic", "kind_of_order_is_decided_in_this_method": true, "net_moment_μB_per_formula_unit": 0.0, "formation_energy_with_spin_orbit_eV_per_atom": -0.698, "band_gap_with_spin_orbit_eV": 1.36, "dimensions_of_bonding": 2, "is_polar": false, "nearest_neighbours_Å": {"Fe–I": 2.55, "Ra–I": 3.58}, "neighbours": {"Ra": "8 I at 3.58 to 3.69 Å [RaI₈ cube]", "Fe": "4 I (1 at 2.55 and 3 at 2.57 Å) [FeI₄ tetrahedron, angles 106 to 113°]", "I1": "1 Fe at 2.57 Å and 1 Ra at 3.66 Å", "I2": "1 Fe at 2.57 Å and 1 Ra at 3.67 Å", "I3": "1 Fe at 2.55 Å and 1 Ra at 3.69 Å", "I4": "1 Fe at 2.57 Å and 1 Ra at 3.58 Å"}, "lowest_mixture_of_other_formulas": [{"formula": "FeI2", "space_group": "C2/m", "share_of_atoms": 0.545, "formation_energy_eV_per_atom": -0.431, "structure_is_from": "the Materials Project"}, {"formula": "RaI2", "space_group": "Pnma", "share_of_atoms": 0.273, "formation_energy_eV_per_atom": -2.064, "structure_is_by_analogy": true}, {"formula": "I2", "share_of_atoms": 0.182}], "energy_above_that_mixture_meV_per_atom": 89}, "notes_on_the_results": {"notes": ["The crystal's relaxation began in space group C2/m with 11 atoms in the primitive cell, and didn't keep that symmetry.", "Through its 8 I, Ra shares edges with 2 Fe, and corners with 4 Fe. Through its 4 I, Fe shares an edge with 1 Ra, and corners with 2 Ra.", "The strongest bonds, judged by their lengths, form layers, and the shortest contact between those is I–I at 4.19 Å.", "Another structure of this formula, one built by analogy with a form of BaFe₂I₈, in space group C2/m, lies 19 meV per atom above the crystal.", "The pattern of the opposed spins is in doubt, since the order that was lowest in rougher runs seems to lack a change of structure by which the ground state gained.", "Occupations of the d shells' natural orbitals, out of 1 for each spin, with U = 2.5 eV on Fe: Fe, majority 1.00 × 5 and minority 0.33, 0.31, 0.29, 0.11 × 2.", "Its band edges weren't searched for again with spin–orbit coupling, so its gap with that may be too wide."]}, "run_times": {"relaxation_and_ground_state": ["Our DFT code, r²SCAN+U+rVV10 single point, 7 runs (11 atoms): from 98 s (3×3×3 k-mesh, light settings) to 3.5 min (3×3×3 k-mesh, spin-polarised) on 4 vCPUs (Intel Xeon), summing to 16 min.", "Our DFT code, r²SCAN+U+rVV10 single point, 27 runs (spin-polarised, light settings): from 25 s (11 atoms, 36 k-points) to 2.0 min (22 atoms, 18 k-points) on 16 vCPUs, summing to 29 min.", "Our DFT code, r²SCAN+U+rVV10 relaxation, unconverged (11 atoms, 18 k-points, spin-polarised, 30 steps): 15 min on 16 vCPUs (Intel Xeon).", "Our DFT code, r²SCAN+U+rVV10 relaxation, 11 runs (spin-polarised): from 70 s (11 atoms, 3×3×3 k-mesh, 2 steps) to 1.8 h (22 atoms, 60 k-points, 24 steps) on 16 vCPUs (Intel Xeon), summing to 3.0 h.", "Our DFT code, r²SCAN+U+rVV10 single point with band energies, 4 runs (22 atoms, spin-polarised): from 2.0 min (8 k-points, bands at 13 k-points) to 6.2 min (60 k-points, bands at 74 k-points) on 16 vCPUs (Intel Xeon), summing to 19 min.", "Our DFT code, r²SCAN+U+rVV10+SOC single point with band energies (22 atoms, 8 k-points, bands at 13 k-points): 11 min on 32 vCPUs (Intel Xeon).", "Together these used 71 vCPU-hours."]}}